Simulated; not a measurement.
{"molecule": "ZnBrI", "what": "The cross section and rate for the ionisation of bromoiodozinc by electrons, with its polarisability, in the gas", "formula": "BrIZn", "about": "Each species is calculated as one molecule in vacuum, in its lowest form found. Molecules are chosen to fill series, and some have never been made.", "series": ["The ions of MBrI, in the gas", "The ions of ZnIX, in the gas", "The ions of ZnBrX, in the gas", "The ions of ZnBr₂₋ₙIₙ, in the gas"], "method": {"structure": "The lowest form found of the neutral, a singlet, from starts that the learned potential OrbMol-v2 proposed. It was relaxed in ωB97X-D3(BJ), in PySCF.", "cross_section": "The binary-encounter-Bethe (BEB) model of Kim and Rudd (Phys. Rev. A 50, 3954), a formula with no fitted constant, on the binding and kinetic energies of Hartree–Fock orbitals from PySCF 2.15.1. Those are in def2-TZVP. The level with the largest share (93%) of the orbital that ωB97X-D3(BJ)'s ion lacks is moved to ωB97M-V's vertical ionisation energy, as is any that lies above that, and the others keep Hartree–Fock's energies, which are often too deep. The rates depend strongly on those levels, so they're rougher than the peak. It's the total over all the ions that a collision gives, but leaves out excitation followed by autoionisation. Orbitals of like energies are listed together. Atoms beyond Ne have that basis uncontracted, and SBKJC core potentials, after Huo and Kim (Chem. Phys. Lett. 319, 576). Ionisation from those cores is left out.", "on_G₀W₀'s_levels": "The same sum, on ωB97X-D3(BJ)'s orbitals in that basis, with their binding energies from PySCF's G₀W₀ (density-fitted, by analytic continuation), and with no level moved. Each estimates a band of the photoelectron spectrum, without spin–orbit coupling, though beyond about 20 eV a real band often breaks up into satellites. Levels that DFT puts deeper than 40 eV only keep DFT's energies, and are marked so. A level's make-up is Löwdin's, in the free atoms' orbitals.", "dipole_and_polarisability": "ωB97M-V without its VV10 term, in PySCF, with all electrons in x2c-TZVPPall and diffuse functions. The polarisability is the electronic part alone, from the dipole in small static fields."}, "checks_against_measurements": ["On 13 measured peak cross sections of main-group molecules (etchants, CO2 and halides of Si, Ga, Ge and Sn), BEB on Hartree–Fock's levels is off by a mean of 1.54 Å² (20.6%), and it misses the limits that were set beforehand (20% in values, 50% in their differences, and 85% of those with the right sign). Its mean signed error is -9.8%, and its largest is 3.71 Å². Its differences between related molecules are 38% off, and 10 of the 11 that are clearly not zero have the right sign. On those 13, BEB on G₀W₀'s levels is off by 22.7%, and misses the limits too. On 7 more (alcohols, oxides of nitrogen and C2H2), which are too few to judge, the two are off by 12.5% and 20.6%, or 16.1% and 19.5% with a rough value for SiMe4.", "The rates, and the cross sections away from the peak, aren't checked.", "On 240 measured photoelectron bands up to 20 eV, of 50 small closed-shell molecules with no metal (matched in order), G₀W₀ is off by a mean of 0.24 eV (1.6%) and at most 1.0 eV, which passes the limit of 3% that was set beforehand. On 58 measured first bands of closed shells, many with heavy atoms, G₀W₀ is off by a mean of 0.15 eV (1.3%) and at most 0.5 eV, which passes the limit of 3% that was set beforehand. Radicals' aren't checked.", "On 16 measured polarisabilities (of hydrides, halides, three metallocenes and OsO4), ωB97M-V is off by a mean of 0.31 Å³ (3.6%), which passes the limit of 6% that was set beforehand, as do its trends. It had no case like this one, so this counts as unchecked."], "vertical_ionisation_energy_eV": {"ωB97M-V": 9.96, "PBE0-D3(BJ)": 9.79, "r²SCAN-D4": 9.64, "B2GP-PLYP-D3(BJ)": 9.95, "CCSD(T)": 9.99}, "Hartree–Fock_orbitals_[binding_eV,kinetic_eV,electrons]": [[10.5, 15.3, 4, "moved to the ionisation energy"], [11.5, 18.4, 4], [11.9, 16.9, 2], [13.5, 23.1, 2], [23.0, 217.8, 2], [23.7, 301.4, 8], [24.8, 73.1, 2], [27.9, 25.1, 2], [108.3, 151.1, 6], [160.5, 79.1, 2]], "BEB_cross_section_Å²": {"10 eV": 0.0154, "12 eV": 0.931, "15 eV": 3.21, "20 eV": 6.24, "30 eV": 9.51, "50 eV": 11.6, "70 eV": 11.6, "100 eV": 10.8, "200 eV": 8.32, "500 eV": 4.93, "1000 eV": 3.04}, "its_peak": {"eV": 60, "Å²": 11.7}, "BEB_rate_coefficient_for_Maxwellian_electrons_m³_per_s": {"kT = 2 eV": {"value": 5e-16, "with_the_methods'_highest_and_lowest_ionisation_energies": [5e-16, 5.8e-16]}, "kT = 3 eV": {"value": 3.9e-15, "with_the_methods'_highest_and_lowest_ionisation_energies": [3.8e-15, 4.3e-15]}, "kT = 5 eV": {"value": 2.3e-14, "with_the_methods'_highest_and_lowest_ionisation_energies": [2.2e-14, 2.4e-14]}, "kT = 10 eV": {"value": 1e-13, "with_the_methods'_highest_and_lowest_ionisation_energies": [1e-13, 1e-13]}}, "on_G₀W₀'s_levels": {"G₀W₀_levels_[binding_eV,kinetic_eV,electrons,make-up]": [[10.2, 18.8, 4, "89% I 5p"], [11.1, 18.9, 4, "89% Br 4p"], [11.6, 17.8, 2, "59% I 5p, 36% Br 4p"], [13.1, 31.6, 2, "44% Br 4p, 27% Zn 4s"], [18.5, 289.5, 6, "96% Zn 3d"], [18.7, 305.7, 4, "100% Zn 3d"], [21.4, 17.2, 2, "90% I 5s"], [24.1, 17.4, 2, "91% Br 4s"], [92.3, 150.5, 6, "100% Zn 3p", "DFT's"], [139.5, 78.7, 2, "100% Zn 3s", "DFT's"]], "BEB_cross_section_Å²": {"12 eV": 0.888, "15 eV": 3.14, "20 eV": 6.13, "30 eV": 9.77, "50 eV": 12.1, "70 eV": 12.2, "100 eV": 11.5, "200 eV": 8.95, "500 eV": 5.36, "1000 eV": 3.33}, "its_peak": {"eV": 62, "Å²": 12.3}, "BEB_rate_coefficient_for_Maxwellian_electrons_m³_per_s": {"kT = 2 eV": 4.7e-16, "kT = 3 eV": 3.7e-15, "kT = 5 eV": 2.2e-14, "kT = 10 eV": 1e-13}, "agreement": "Its first level, at 10.24 eV, is within 1% of ωB97M-V's vertical ionisation energy without its spin–orbit shift. Its peak is 5% above that on Hartree–Fock's levels, and its rate at kT = 3 eV is 4% below theirs."}, "in_ωB97M-V": {"dipole_moment_D": 0.52, "mean_polarisability_Å³": 12.2}, "atoms_in_ωB97X-D3(BJ)_Å": "Zn 0.000 0.000 0.000; Br 2.081 -0.188 0.764; I -2.238 0.202 -0.822", "run_times": ["ωB97X-D3(BJ) relaxations of a neutral species, with its vibrations, and its single points in four functionals and with spin–orbit coupling, and its ions at that structure, its Hartree–Fock orbitals and its dipole in small fields, in PySCF (3 atoms): 269 s on 4 vCPUs (Intel Xeon).", "ωB97X-D3(BJ) single points of a neutral and its cation, with the neutral's Hartree–Fock orbitals and G0W0 levels, in PySCF (3 atoms): 65 s on 4 vCPUs (AMD EPYC)."]}